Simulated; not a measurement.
{"formula": "Au2ZrGa", "space_group": "Fm-3m", "property": "relaxed structure and formation energy", "method": {"name": "r²SCAN", "program": "our DFT code", "known_error": "On alloys and other crystals with few anions or none in our tests, it missed measured formation enthalpies by 0.05 eV per atom and volumes by 1.5% on average. Its competing phases and elements may have used any of our builds. Put on one zero, their energies agreed within 0.13 meV per atom in nine of ten, but about one magnetic run in fifty ended in another state."}, "notes": ["A learned potential took the relaxation's first steps, and DFT finished it. No distortion of lower symmetry was looked for, except any that an order of spins or orbitals brings, so the crystal may be unstable against one.", "The values with spin–orbit coupling rest on a further run, with no atom moved. All the others leave it out. In our tests on six compounds, our DFT code and VASP differed by 0.01 eV per atom on average in the coupling's effect on the formation energy.", "The hull is built from a list of measured and predicted phases of these elements, in the same method. Most of those were relaxed by a learned potential and then loosely by DFT, which in a few left the potential's cell as it was.", "In our tests the cohesive energies of 22 transition metals missed by 0.4 eV per atom on average, and a compound carries its elements' errors in proportion.", "The states at the Fermi level are averaged over about 0.1 eV.", "The formation energy is relative to fcc Au, ω-Zr (lower in r²SCAN than its usual form) and α-Ga.", "Our list of phases has no other structure of this formula, so none was compared."], "values": {"formation_energy_eV_per_atom": -0.464, "energy_above_hull_meV_per_atom": 95, "cohesive_energy_eV_per_atom": 4.31, "band_gap_eV": 0.0, "states_at_fermi_level_per_eV_per_atom": 0.3, "unenhanced_sommerfeld_coefficient_mJ_per_K2_per_mol_of_atoms": 0.7, "density_g_per_cm3": 12.71, "volume_Å3_per_atom": 18.12, "magnetic_order": "none", "formation_energy_with_spin_orbit_eV_per_atom": -0.484, "band_gap_with_spin_orbit_eV": 0.0, "states_at_fermi_level_with_spin_orbit_per_eV_per_atom": 0.3, "dimensions_of_bonding": 3, "is_polar": false, "nearest_neighbours_Å": {"Au–Ga": 2.87, "Au–Zr": 2.87}, "neighbours": {"Au": "4 Ga at 2.87 Å, 4 Zr at 2.87 Å and 6 Au at 3.31 Å", "Zr": "8 Au at 2.87 Å and 6 Ga at 3.31 Å", "Ga": "8 Au at 2.87 Å and 6 Zr at 3.31 Å"}, "lowest_mixture_of_other_formulas": [{"formula": "ZrAuGa", "space_group": "P-6m2", "share_of_atoms": 0.5, "formation_energy_eV_per_atom": -0.68, "structure_is_from": "the Materials Project"}, {"formula": "ZrAu3", "space_group": "Pmmn", "share_of_atoms": 0.333, "formation_energy_eV_per_atom": -0.548, "structure_is_from": "the Materials Project"}, {"formula": "AuGa", "space_group": "Pnma", "share_of_atoms": 0.167, "formation_energy_eV_per_atom": -0.219, "structure_is_from": "the Materials Project"}], "energy_above_that_mixture_meV_per_atom": 95}, "structure": {"cell": {"a": 6.619}, "sites": [["Au", "8c", 0.25, 0.25, 0.25], ["Zr", "4a", 0, 0, 0], ["Ga", "4b", 0.5, 0.5, 0.5]], "relaxed_in": "r²SCAN", "before_relaxation": {"source": "a calculated one from the Alexandria database", "space_group": "Fm-3m", "cell": {"a": 6.684}, "sites": [["Au", "8c", 0.25, 0.25, 0.25], ["Zr", "4a", 0, 0, 0], ["Ga", "4b", 0.5, 0.5, 0.5]]}}, "notes_on_the_results": {"notes": ["The relaxed crystal is itself among the listed phases, one built by analogy.", "No lower state came from starting with parallel spins."]}, "run_times": {"relaxation_and_ground_state": ["The learned potential PET-MAD, first guess at the structure, which DFT may not use (4 atoms): 9 s on 4 vCPUs (AMD EPYC).", "Our DFT code, r²SCAN single point, 4 runs (4 atoms): from 5 s (432 k-points, light settings) to 9 s (432 k-points, spin-polarised, light settings) on 4 vCPUs (Intel Xeon), summing to 27 s.", "Our DFT code, r²SCAN relaxation, 2 runs (4 atoms): 9 s (8×8×8 k-mesh, 5 steps) and 20 s (14×14×14 k-mesh, 4 steps) on 4 vCPUs (Intel Xeon).", "Our DFT code, r²SCAN single point with band energies (4 atoms, 9×9×9 k-mesh, bands at 108 k-points): 11 s on 4 vCPUs (Intel Xeon).", "Our DFT code, r²SCAN single point with density of states (4 atoms, 12×12×12 k-mesh): 11 s on 4 vCPUs (Intel Xeon).", "Our DFT code, r²SCAN+SOC single point with density of states (4 atoms, 12×12×12 k-mesh): 15 s on 16 vCPUs (Intel Xeon).", "Together these used 9.8 vCPU-minutes."]}}